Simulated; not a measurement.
{"formula": "Cs2PoS2", "space_group": "Cmc2_1", "property": "spin–orbit splittings at the band edges", "method": {"name": "r²SCAN with spin–orbit coupling", "program": "dft", "known_error": "In our tests on 11 semiconductors with no atom heavier than tellurium, r²SCAN's split-off energies were typically 5% under the measured ones (in Carrier and Wei, arXiv:cond-mat/0403409), while its gaps are usually too narrow, and its spin splittings have had only one test against measurement (Sakano et al., arXiv:1205.3005)."}, "notes": ["The bands, and so the gap, were made self-consistent with spin–orbit coupling, with no atom moved.", "Coordinates of k are in the reciprocal axes of the conventional cell.", "The remaining notes are on the crystal's structure and ground state.", "Nearly all the compounds of Po from which the hull is built are copies of like elements' compounds, so a missing competing phase is likelier than usual.", "Without spin–orbit coupling, the gap in r²SCAN+rVV10 of a compound of Pb, Bi or Po can be far wider than the real one, as it is in PbTe and Bi₂Te₃.", "With spin–orbit coupling a gap in r²SCAN+rVV10 is usually too narrow, so it needn't be nearer the real one than the gap without."], "structure": {"cell": {"a": 7.678, "b": 11.51, "c": 7.977}, "sites": [["Cs", "4a", 0, 0.0711, 0], ["Cs", "4a", 0, 0.4039, 0.1844], ["Po", "4a", 0, 0.2717, 0.6331], ["S", "8b", 0.2469, 0.3301, 0.8316]], "relaxed_in": "r²SCAN+rVV10", "starting_structure": "a guess, made by putting other elements into another crystal's structure, with its cell estimated from like compounds, by learned potentials and a fit to DFT's volumes"}, "values": {"r²SCAN_gap_without_the_coupling_eV": 1.24, "r²SCAN_gap_with_the_coupling_eV": 1.08, "valence_top_at": "near k = (0, 0.94, 0.18)", "conduction_bottom_at": "near k = (0.04, 0.59, 0)", "valence_spin_splitting_meV": 4, "conduction_spin_splitting_meV": 91}, "ground_state": {"method": "r²SCAN+rVV10", "program": "dft", "energy_above_hull_meV_per_atom": 0, "magnetic_order": "none"}, "notes_on_the_results": {"notes": ["Without the coupling, neither edge is a threefold level that lies clear of the other bands, so no split-off energy is given.", "Spins at the valence edge: the band's two branches lie 4.1 meV apart. The edge lies 0.144 Å⁻¹ from the zone-boundary point k = (0, 1, 0), where time reversal makes them meet, and 39 meV higher than the band there. That is more than the splitting, so the edge has been moved by something else, and no linear coefficient describes it. Close to that point the band's branches part by 2αk, with α of 0.11 eV Å along [1 0 0], 0.09 along [0 1 0], and next to nothing at right angles to both, which doesn't count as the edge's.", "Spins at the conduction edge: the band's two branches lie 91 meV apart. The edge is a valley away from the k-points at which time reversal makes them meet, so it has no linear coefficient. Of such points the band comes nearest to the edge at the zone-boundary point k = (0, 1, 0), 28 meV higher, near which its branches part by 2αk, with α of 1.14 eV Å along [1 0 0] and next to nothing across it."]}, "run_times": {"this_property": ["r²SCAN single point, 2 runs (10 atoms): 24 s (36 k-points) and 39 s (128 k-points) on 4 vCPUs (Intel Xeon).", "r²SCAN single point with band energies, 4 runs (10 atoms, 36 k-points): from 24 s (bands at 10 k-points) to 62 s (bands at 53 k-points) on 4 vCPUs (Intel Xeon), summing to 2.8 min.", "r²SCAN+SOC single point with band energies (10 atoms, 36 k-points, with a search for the band edges over many further k-points): 5.1 min on 16 vCPUs (Intel Xeon).", "Together these used 96 vCPU-minutes."]}}